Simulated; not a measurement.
{"formula": "C6H18Cl2N2O4", "space_group": "P1", "property": "Bader charges", "method": {"name": "r²SCAN+rVV10, with Bader's analysis of the density", "program": "our DFT code", "known_error": "In our tests on over 100 crystals, our DFT code's and VASP's mean charges of an element differed by 0.01 e in the median, and by about 0.3 e at most, in perchlorates, where our DFT code's match a calculation with all the electrons."}, "notes": ["Sites are numbered by element in the order of the structure's list, and are given only where an element's atoms differ by 0.05 e or more.", "A Bader charge is not an oxidation state: in a salt it's usually smaller, and in an alloy it also counts how the atoms share the space.", "Our own script averages the atoms' charges, and gives any maximum of the density on a bond between two like atoms of a non-metal or metalloid to those atoms.", "The remaining notes are on the crystal's structure and ground state.", "In a crystal of molecules, the gap in r²SCAN+rVV10 was typically 35 to 45% narrower than by G₀W₀ in our tests."], "structure": {"cell": {"a": 5.407, "b": 7.357, "c": 7.958, "alpha": 79.45, "beta": 72.36, "gamma": 69.53}, "sites": [["C", "1a", 0, 0, 0], ["C", "1a", 0.0113, 0.1223, 0.8224], ["C", "1a", 0.286, 0.9007, 0.0244], ["C", "1a", 0.4772, 0.488, 0.5917], ["C", "1a", 0.7304, 0.237, 0.7924], ["C", "1a", 0.7551, 0.3714, 0.6228], ["H", "1a", 0.1219, 0.2241, 0.8152], ["H", "1a", 0.1298, 0.023, 0.7193], ["H", "1a", 0.2077, 0.3286, 0.3372], ["H", "1a", 0.2442, 0.4592, 0.1665], ["H", "1a", 0.3138, 0.7115, 0.4177], ["H", "1a", 0.346, 0.5714, 0.7039], ["H", "1a", 0.377, 0.3924, 0.5693], ["H", "1a", 0.6123, 0.6957, 0.9419], ["H", "1a", 0.6029, 0.3282, 0.9008], ["H", "1a", 0.608, 0.7181, 0.4438], ["H", "1a", 0.6123, 0.5579, 0.3181], ["H", "1a", 0.6245, 0.1367, 0.786], ["H", "1a", 0.6377, 0.1889, 0.1576], ["H", "1a", 0.8571, 0.4731, 0.632], ["H", "1a", 0.8565, 0.0361, 0.2687], ["H", "1a", 0.9049, 0.1351, 0.4918], ["H", "1a", 0.9202, 0.2337, 0.142], ["H", "1a", 0.9045, 0.8888, 0.0085], ["O", "1a", 0.3421, 0.3862, 0.2549], ["O", "1a", 0.3697, 0.9481, 0.1303], ["O", "1a", 0.4289, 0.7628, 0.9165], ["O", "1a", 0.9234, 0.266, 0.4721], ["N", "1a", 0.5058, 0.6275, 0.4316], ["N", "1a", 0.8438, 0.121, 0.1501], ["Cl", "1a", 0.8629, 0.8566, 0.5078], ["Cl", "1a", 0.9368, 0.5317, 0.0228]], "relaxed_in": "r²SCAN+rVV10", "starting_structure": "a measured one from the Crystallography Open Database"}, "values": {"mean_charges_e": {"C": 0.47, "H": 0.33, "O": -1.22, "N": -1.14, "Cl": -0.75}, "charges_of_unlike_sites_e": {"C1": 0.31, "C2": 0.02, "C3": 1.7, "C4": 0.29, "C5": 0.01, "C6": 0.52, "H1": 0.03, "H2": 0.05, "H3": 0.63, "H4": 0.6, "H5": 0.49, "H6": 0.1, "H7": 0.06, "H8": 0.62, "H9": 0.03, "H10": 0.48, "H11": 0.49, "H12": 0.02, "H13": 0.52, "H14": 0.05, "H15": 0.48, "H16": 0.6, "H17": 0.48, "H18": 0.13, "O1": -1.25, "O2": -1.25, "O3": -1.22, "O4": -1.18}, "mean_basin_volumes_Å3": {"C": 7.0, "H": 4.1, "O": 17.5, "N": 12.4, "Cl": 33.9}}, "ground_state": {"method": "r²SCAN+rVV10", "program": "our DFT code", "energy_above_hull_meV_per_atom": 107, "magnetic_order": "none"}, "run_times": {"this_property": ["Our DFT code, r²SCAN+rVV10 single point with Bader charges (32 atoms, 144 k-points): 27 s on 16 vCPUs (AMD EPYC)."]}}